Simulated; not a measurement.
{"formula": "In2O3", "space_group": "Pbcn", "property": "doping limits", "method": {"name": "r²SCAN supercells of the charged native defects, at one k-point, corrected for their size, and set against HSE06's band edges", "program": "VASP 6.6.1, with our DFT code for the band edges and the permittivity, and pydefect 0.10.1 for the correction", "known_error": "Where two crystals' limits differed by 0.75 eV or more, the one with the lower value had reached the higher measured carrier density in 26 of 26 p-type pairs, mostly against three oxides, and 36 of 47 n-type ones, and in wide gaps the limits can be too hopeful by 0.7 eV or more."}, "notes": ["The limits are from vacancies of In and O; interstitial In and O; the antisites O on In and In on O. Net charges are in brackets, with any spin. With its electrons paired, each is taken at its usual charges, or, if it has none, at growing charges of both signs, up to one that is too great for it, and beyond 4 only as far as its ions' full charges lead. Unpaired electrons are tried where one of those states has a level for them. A listed state needn't be the defect's stable one anywhere in the gap, and at a high charge may include carriers that the host traps beside it. The supercell has 80 atoms, and its images lie 11.0 Å apart. There, at one mean-value k-point, away from Γ, VASP relaxed 53 defect structures with PBEsol, and then, with r²SCAN, each defect's best at each charge that it held. A relaxation stops, often at its first step in the second functional, once it is predicted to gain under 4 meV more in the first or 8 meV in the second, and that gain is counted. One that runs out of steps may have up to 50 meV left. The size correction (after Kumagai and Oba) uses a static permittivity of 12.1 to 15.0 by axis.", "A limit is the Fermi level at which the first of these native defects costs nothing, and says nothing of whether a dopant dissolves or is shallow.", "The remaining notes are on the crystal's structure and ground state.", "The gap of an oxide of Zn, Cd, In or tetravalent Sn in r²SCAN is often half the real one."], "caution": "Some of these results are doubtful; see the notes after them.", "structure": {"cell": {"a": 7.974, "b": 5.516, "c": 5.611}, "sites": [["In", "8d", 0.1146, 0.2475, 0.0288], ["O", "4c", 0, 0.9573, 0.25], ["O", "8d", 0.1508, 0.3903, 0.3955]], "relaxed_in": "r²SCAN", "starting_structure": "a calculated one from the Materials Project"}, "values": {"host_band_gap_eV": 2.48, "p_type_limit_above_valence_band_eV": 1.22, "n_type_limit_below_conduction_band_eV": -2.18, "growth_for_these_limits": "the best for each doping"}, "ground_state": {"method": "r²SCAN", "program": "our DFT code", "energy_above_hull_meV_per_atom": 39, "magnetic_order": "none"}, "notes_on_the_results": {"notes": ["Aligned by the mean electrostatic potential, HSE06's valence-band top lies 0.74 eV below r²SCAN's, and its conduction-band bottom 0.15 eV above r²SCAN's, whose gap is 1.59 eV with the supercell's settings. The chemical potentials are bounded by the crystal's competing phases, calculated in our DFT code with r²SCAN at 0 K, and by O₂ at 1000 K and 1 bar, with free energies from CODATA and the NIST-JANAF tables. Any lower form of its own formula is ignored.", "p-type limit: 1.22 eV, counted from the valence-band top into the gap. With the Fermi level there, the O vacancy (2+) costs nothing. This is in the growth that favours p-type doping most, with chemical potentials, counted from the elements at 0 K, of −2.88 eV for In and −1.10 eV for O, in equilibrium with O₂ gas at 1000 K and 1 bar.", "In that growth, with the Fermi level at the valence-band top, the formation energies, in the order in which the donors would pin it, are −2.44 eV for the O vacancy (2+), −2.37 eV for In on O (5+), −0.94 eV for In on O (4+, spin 1/2), −0.53 eV for interstitial In (3+), 0.32 eV for In on O (3+), 4.66 eV for O on In (2+, spin 3/2), 5.08 eV for interstitial In (+) and 5.33 eV for O on In (+, spin 1). Around the O vacancy (2+), its 4 nearest In (at first 2.14 to 2.22 Å away) move about 0.2 Å outwards.", "n-type limit: −2.18 eV, counted from the conduction-band bottom into the gap, and so inside the band. Only with the Fermi level there would the In vacancy (3−) cost nothing. This is in the growth that favours n-type doping most, with chemical potentials, counted from the elements at 0 K, of −0.22 eV for In and −2.87 eV for O, in equilibrium with solid InO from Alexandria. The limit depends on how stable solid InO really is, for which only a predicted structure was used.", "In that growth, with the Fermi level at the conduction-band bottom, the formation energies, in the order in which the acceptors would pin it, are 6.54 eV for the In vacancy (3−), 5.32 eV for interstitial O (2−), 7.10 eV for the In vacancy (2−, spin 1/2), 11.10 eV for O on In (3−), 5.28 eV for interstitial O (−, spin 1/2), 10.63 eV for O on In (2−, spin 1/2) and 10.08 eV for O on In (−). Where a defect costs more at a greater charge, by these energies it never takes that charge with the Fermi level in the gap. Around the In vacancy (3−), its 6 nearest O (at first 2.14 to 2.30 Å away) move by 0.1 to 0.3 Å outwards.", "HSE06 often falls short in a gap this wide. DD-RSH-CAM, a hybrid whose exact exchange follows the crystal's screening in r²SCAN, puts the band edges 3.4 eV apart, by our DFT code and without spin–orbit coupling. In oxides that is often 0.5 eV or more too wide. With its edges in place of HSE06's, the same defects would give a p-type limit of 2.00 eV and an n-type limit of −2.07 eV. In our tests on four oxides and nitrides, published n-type limits lay within about 0.2 eV of DD-RSH-CAM's, and three p-type ones between the two hybrids'.", "O on In (3+) is left out, since it doesn't hold that charge here, and takes electrons from the valence band or from distant atoms. Interstitial In (2+), In on O (+), O on In (5−), O on In (4−), In on O (−), In on O (3−) and In on O (2−) are left out, since each doesn't hold that charge here, and gives electrons to the conduction band or to distant atoms. Whether a defect holds a charge was tested only in PBEsol or r²SCAN, so a state that is left out might be held with the Fermi level between r²SCAN's band edge and HSE06's. The n-type limit lies beyond r²SCAN's own band edge, so such a state could pin the Fermi level sooner. A hole or an electron in a wide orbital that is made of a band's own states is taken to move with that band's edge from r²SCAN to HSE06. The formation energies above include that change, which is 0.30 eV for interstitial In (+). Far inside a band, a charge state that wasn't calculated can form first. So may one that the defect doesn't hold at the band's edge. Such a limit can therefore be too hopeful, by up to about 1 eV.", "The remaining notes are on the crystal's structure and ground state.", "The crystal lies 39 meV per atom above another structure of this formula, a measured one (COD 2310009) in space group Ia-3."]}, "run_times": {"this_property": ["Our DFT code, r²SCAN single point (20 atoms, 36 k-points): 10 s on 4 vCPUs (AMD EPYC).", "Our DFT code, HSE06 single point with band energies (20 atoms, 32 k-points, bands at 2 k-points): 2.6 min on 16 vCPUs (Intel Xeon).", "Our DFT code, r²SCAN single point with band energies (20 atoms, 90 k-points, bands at 4 k-points): 10 s on 4 vCPUs (AMD EPYC).", "Our DFT code, r²SCAN DFPT Γ-point phonons, permittivity and Born charges with their ground state (20 atoms, 72 k-points, further k-points of its own for the field's response): 2.3 min on 16 vCPUs (AMD EPYC).", "pydefect, finite-size charge corrections, 73 runs: 1 to 3 s each on 4 vCPUs (AMD EPYC), summing to 2.6 min.", "Our DFT code, r²SCAN DFPT permittivity and Born charges with their ground state (20 atoms, 72 k-points, further k-points of its own for the field's response): 38 s on 16 vCPUs (AMD EPYC).", "Our DFT code, RPA@r²SCAN dielectric matrix at one q-point with its ground state (20 atoms, 2 k-points, 1,030 empty bands, 150 eV screening cutoff): 21 s on 16 vCPUs (AMD EPYC).", "Our DFT code, DD-RSH-CAM single point (20 atoms, 32 k-points): 57 s on 16 vCPUs (AMD EPYC).", "Our DFT code, DD-RSH-CAM's screened stand-in single point with band energies (20 atoms, 32 k-points, bands at 2 k-points): 89 s on 16 vCPUs (AMD EPYC).", "Its runs, timed or not, include those on the perfect crystal, and any on an element, but not those behind its hull of competing phases."]}}